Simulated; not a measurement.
{"formula": "AgCuS", "space_group": "Cmcm", "property": "point defect", "of": {"defect": "P on S's site"}, "method": {"name": "HSE06 supercell at one k-point, with the atoms held where r²SCAN left them after a search in PBEsol, and corrected for its size", "program": "VASP 6.6.1, with our DFT code for the band gap and the permittivities, and pydefect 0.10.1 for the correction"}, "notes": ["Charges from +1 to −1 were calculated, in a supercell of 48 atoms whose images lie 10.4 Å apart. There, at one mean-value k-point, away from Γ, VASP relaxed nine defect structures with PBEsol, and then, with r²SCAN, the best at each charge that the defect held. A relaxation stops, often at its first step in the second functional, once it is predicted to gain under 4 meV more in the first or 8 meV in the second, and that gain is counted. One that runs out of steps may have up to 50 meV left. The size correction (after Kumagai and Oba) uses a static permittivity of 11.0 to 13.0 by axis, from our DFT code's perturbation theory with r²SCAN. That functional gives this crystal a direct gap of only 0.43 eV, so the permittivity is a rough one, from a coarse k-mesh that avoids the points of high symmetry.", "Only the nearest neighbours are listed, so longer bonds may be left out.", "The remaining notes are on the crystal's structure and ground state.", "r²SCAN puts Cu's and Ag's filled d levels too high, so such a compound's gap is typically 0.6 to 1.1 eV too narrow, and can close."], "caution": "Some of these results are doubtful; see the notes after them.", "values": {"host_band_gap_eV": 1.02, "stable_charges": [0, -1], "transition_levels": [{"charges": "0/-1", "above_valence_band_eV": null, "below_conduction_band_eV": null}]}, "structure": {"cell": {"a": 3.93, "b": 6.767, "c": 8.273}, "sites": [["Ag", "4a", 0, 0, 0], ["Cu", "4c", 0, 0.4708, 0.25], ["S", "4c", 0, 0.8072, 0.25]], "relaxed_in": "r²SCAN", "starting_structure": "a measured one from the Crystallography Open Database"}, "ground_state": {"method": "r²SCAN", "program": "our DFT code", "energy_above_hull_meV_per_atom": 17, "magnetic_order": "none"}, "notes_on_the_results": {"notes": ["VASP then ran HSE06 on two of the defect's structures and on the perfect cell, with the atoms held. Those are the states that were stable in r²SCAN or might become so, and the hybrid hasn't tested any other charge. The valence-band top is the perfect cell's highest level, moved by r²SCAN's step from its k-point to the true top, and the gap of 1.0 eV is HSE06's by our DFT code.", "A carrier that is widely spread in r²SCAN isn't shown to be localised in the hybrid. In so small a cell its exchange with itself and the size correction then make its level too deep, so that isn't settled. In our tests such acceptors came out 0.15 to 0.35 eV deeper than measured.", "As the Fermi level rises through the gap, the defect's charge goes from 0 to −1. (0/−1) isn't settled, and came out 0.05 eV above the valence-band top and 0.97 eV below the conduction-band bottom. No positive state was found to be stable in the gap.", "Counting from the valence-band top, the study from r²SCAN's energies, in the same gap, has (0/−1) shallow, about 0.045 eV from the valence-band top by a hydrogen-like model.", "At a charge of −1, it has 3 Cu at 2.24 to 2.27 Å and 4 Ag at 2.44 to 2.65 Å, where S had 3 Cu at 2.26 Å and 2 Ag at 2.45 Å, and 2 Ag atoms have moved 1.1 Å towards the defect's site. At a charge of 0, with one unpaired electron, it has 3 Cu at 2.25 to 2.29 Å and 4 Ag at 2.44 to 2.64 Å, where S had 3 Cu at 2.26 Å and 2 Ag at 2.45 Å, and 2 Ag atoms have moved 1.1 Å towards the defect's site.", "At a charge of −1 at least one starting structure didn't settle, or rearranged the whole cell, and is left out.", "Another form of this crystal is 1 meV per atom lower, so this one may be unstable to a distortion that this supercell can't hold.", "The remaining notes are on the crystal's structure and ground state.", "The crystal's relaxation began in space group Cmc2_1 with 6 atoms in the primitive cell, and ended within 0.03 Å of the higher symmetry of space group Cmcm."], "on_the_method": {"known_error": "Only two deep acceptors' levels were checked, which were 0.06 and 0.13 eV deeper than measured."}}, "run_times": {"this_property": ["Our DFT code, r²SCAN single point, 2 runs (6 atoms): 13 s (108 k-points) and 27 s (384 k-points) on 4 vCPUs (Intel Xeon).", "Our DFT code, HSE06 single point with band energies (6 atoms, 144 k-points, bands at 4 k-points): 51 s on 16 vCPUs (Intel Xeon).", "Our DFT code, r²SCAN single point with band energies (6 atoms, 180 k-points, bands at 4 k-points): 16 s on 4 vCPUs (Intel Xeon).", "Our DFT code, r²SCAN DFPT permittivity and Born charges with their ground state (6 atoms, 108 k-points): 10 min on 4 vCPUs (Intel Xeon).", "Our DFT code, r²SCAN DFPT Γ-point phonons with their ground state (6 atoms, 108 k-points): 4.6 min on 16 vCPUs (Intel Xeon).", "pydefect, finite-size charge corrections, 9 runs: 2 to 3 s each on 4 vCPUs (AMD EPYC), summing to 21 s.", "Its runs, timed or not, include those on the perfect crystal, and the semilocal search for the defect's structures."]}}